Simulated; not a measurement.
{"formula": "La2PdZn5", "space_group": "Cmcm", "property": "relaxed structure and formation energy", "method": {"name": "r²SCAN", "program": "dft", "known_error": "On alloys and other crystals with few anions or none in our tests, it missed measured formation enthalpies by 0.05 eV per atom and volumes by 1.5% on average. Its competing phases and elements may have used any of our builds. Put on one zero, their energies agreed within 0.13 meV per atom in nine of ten, but about one magnetic run in fifty ended in another state."}, "notes": ["A learned potential took the relaxation's first steps, and DFT finished it. No distortion of lower symmetry was looked for, except any that an order of spins or orbitals brings, so the crystal may be unstable against one.", "The hull is built from a list of measured and predicted phases of these elements, in the same method. Most of those were relaxed by a learned potential and then loosely by DFT, which in a few left the potential's cell as it was.", "In our tests the cohesive energies of 22 transition metals missed by 0.4 eV per atom on average, and a compound carries its elements' errors in proportion.", "The states at the Fermi level are averaged over about 0.1 eV.", "A label such as La1 counts that element's sites, in the structure's order.", "The formation energy is relative to double hcp La, fcc Pd (ferromagnetic in r²SCAN, unlike the real metal; the moments lower that metal by about 10 meV per Pd atom) and hcp Zn.", "Our list of phases has no other structure of this formula, so none was compared."], "values": {"formation_energy_eV_per_atom": -0.474, "energy_above_hull_meV_per_atom": 29, "cohesive_energy_eV_per_atom": 2.89, "band_gap_eV": 0.0, "states_at_fermi_level_per_eV_per_atom": 0.58, "unenhanced_sommerfeld_coefficient_mJ_per_K2_per_mol_of_atoms": 1.36, "density_g_per_cm3": 7.25, "volume_Å3_per_atom": 20.35, "magnetic_order": "none", "dimensions_of_bonding": 3, "is_polar": false, "nearest_neighbours_Å": {"Zn–Zn": 2.51, "Pd–Zn": 2.58, "La–Zn": 3.11}, "neighbours": {"La1": "10 Zn (2 at 3.24, 4 at 3.35 and 4 at 3.56 Å), 4 Pd at 3.27 Å and 2 La at 3.93 Å", "La2": "13 Zn at 3.11 to 3.47 Å, 2 Pd at 3.16 Å and 2 La at 3.93 Å", "Pd": "3 Zn (1 at 2.58 and 2 at 2.69 Å) and 6 La (2 at 3.16 and 4 at 3.27 Å)", "Zn1": "6 Zn (2 at 2.56 and 4 at 2.88 Å), 1 Pd at 2.58 Å and 5 La (1 at 3.38 and 4 at 3.56 Å)", "Zn2": "6 Zn at 2.51 to 2.88 Å and 4 La (2 at 3.19, 1 at 3.24 and 1 at 3.29 Å)", "Zn3": "4 Zn (2 at 2.52, 1 at 2.56 and 1 at 2.78 Å), 1 Pd at 2.69 Å and 5 La (2 at 3.11, 2 at 3.35 and 1 at 3.47 Å)"}, "lowest_mixture_of_other_formulas": [{"formula": "LaZn4", "space_group": "Cmcm", "share_of_atoms": 0.625, "formation_energy_eV_per_atom": -0.372, "structure_is_from": "the Materials Project"}, {"formula": "LaPdZn", "space_group": "Pnma", "share_of_atoms": 0.375, "formation_energy_eV_per_atom": -0.723, "structure_is_from": "the Materials Project"}], "energy_above_that_mixture_meV_per_atom": 29}, "structure": {"cell": {"a": 4.346, "b": 16.514, "c": 9.073}, "sites": [["La", "4a", 0, 0, 0], ["La", "4c", 0, 0.1942, 0.25], ["Pd", "4c", 0, 0.5552, 0.25], ["Zn", "4c", 0, 0.3991, 0.25], ["Zn", "8f", 0, 0.1862, 0.6119], ["Zn", "8f", 0, 0.3458, 0.5153]], "relaxed_in": "r²SCAN", "before_relaxation": {"source": "a calculated one from the Alexandria database", "space_group": "Cmcm", "cell": {"a": 4.4, "b": 16.532, "c": 9.163}, "sites": [["La", "4a", 0, 0, 0], ["La", "4c", 0, 0.194, 0.25], ["Pd", "4c", 0, 0.5559, 0.25], ["Zn", "4c", 0, 0.3995, 0.25], ["Zn", "8f", 0, 0.1876, 0.6105], ["Zn", "8f", 0, 0.3464, 0.5172]]}}, "notes_on_the_results": {"notes": ["The relaxed crystal is itself among the listed phases, one from Alexandria.", "No lower state came from starting with parallel or opposed spins."]}, "run_times": {"relaxation_and_ground_state": ["The learned potential PET-MAD, first guess at the structure, which DFT may not use (16 atoms): 15 s on 4 vCPUs (AMD EPYC).", "r²SCAN single point, 10 runs: from 16 s (16 atoms, 120 k-points, light settings) to 2.9 min (32 atoms, 72 k-points, spin-polarised, light settings) on 4 vCPUs, summing to 8.6 min.", "r²SCAN single point (16 atoms, 120 k-points, spin-polarised, light settings): 38 s on 16 vCPUs (Intel Xeon).", "r²SCAN single point (32 atoms, 72 k-points, spin-polarised, light settings): 5 s on one H100 GPU.", "r²SCAN relaxation (16 atoms, 108 k-points, 5 steps): 54 s on 4 vCPUs (Intel Xeon 6975P-C).", "r²SCAN single point with band energies (16 atoms, 160 k-points, bands at 133 k-points): 3 s on one H100 GPU.", "Together these used 49 vCPU-minutes and 8 s of an H100."]}}